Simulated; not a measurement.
{"formula": "RbAmTe4", "space_group": "P4/nbm", "property": "magnetic ground state among collinear orders", "method": {"name": "r²SCAN+rVV10", "program": "dft", "known_error": "On compounds of Ce, Yb and the actinides in our tests, it told rightly whether a magnet has a net moment or is an antiferromagnet in 29 of 41, and gave moments to 30 of 43 that have no magnetic order."}, "notes": ["The moments are spins alone, and a site's is that within a sphere whose radius is about 0.4 of its atom's shortest bond.", "The values with spin–orbit coupling rest on a further run, with no atom moved and the spins started along c. All the others leave it out.", "The polarisation is averaged over about 0.1 eV.", "Nearly all the compounds of Am from which the hull is built are copies of like elements' compounds, so a missing competing phase is likelier than usual.", "A partly filled 5f shell has several states in r²SCAN, and a calculation can end in one that is up to 0.1 eV per atom above the lowest, with another gap and another ranking of the magnetic orders. In our tests, r²SCAN's volumes for metals with moments on americium ran from 4 to 15% too large. In our tests against measurement, r²SCAN bound trivalent americium too weakly, by about 0.8 eV for each Am atom, and tetravalent by 0.4. So it can make americium divalent where it really isn't.", "The moments on americium are the spins alone, without the orbital moment. In trivalent americium, the usual kind, the orbital moment cancels the spin, so americium may really have no moment.", "DFT can miss strong correlation in the 5f bands of americium, so the real states at the Fermi level may be quite different.", "r²SCAN+rVV10 can give a metal moments that are too large, or that the real one lacks, and can choose the wrong order."], "caution": "Some of these results are doubtful; see the notes after them.", "structure": {"origin_choice": 2, "cell": {"a": 6.822, "c": 9.26}, "sites": [["Rb", "2a", 0.25, 0.25, 0], ["Am", "2b", 0.25, 0.25, 0.5], ["Te", "8m", 0.1053, 0.8947, 0.2886]], "relaxed_in": "r²SCAN+rVV10", "starting_structure": "a guess, made by putting other elements into another crystal's structure, with its cell estimated from like compounds, by learned potentials and a fit to DFT's volumes"}, "values": {"magnetic_order": "ferromagnetic", "kind_of_order_is_decided_in_this_method": false, "net_moment_μB_per_formula_unit": 6.29, "magnetisation_T": 0.34, "site_moments_μB": {"Am": 6.36, "Te": -0.06}, "spin_polarisation_at_fermi_level_percent": 64, "with_spin_orbit": {"sizes_of_spin_moments_μB": {"Am": 6.13}, "net_spin_moment_μB_per_formula_unit": 6.1}, "without_it_on_the_same_k_points": {"sizes_of_spin_moments_μB": {"Am": 6.36}, "net_spin_moment_μB_per_formula_unit": 6.31}, "list_of_orders": [{"order": "spins opposed in half of the Am–Am pairs at 4.82 Å, all at 6.82 Å and none at 9.27 Å", "energy_meV_per_magnetic_atom": -3.7}, {"order": "spins opposed in half of the Am–Am pairs at 4.82 Å, all at 6.82 Å and all at 9.27 Å", "energy_meV_per_magnetic_atom": -3.7}, {"order": "parallel spins", "energy_meV_per_magnetic_atom": 0}, {"order": "spins opposed in none of the Am–Am pairs at 4.82 Å, none at 6.82 Å and all at 9.27 Å", "energy_meV_per_magnetic_atom": 0.1}, {"order": "spins opposed in all of the Am–Am pairs at 4.82 Å, none at 6.82 Å and all at 9.27 Å", "energy_meV_per_magnetic_atom": 17.7}]}, "ground_state": {"method": "r²SCAN+rVV10", "program": "dft", "energy_above_hull_meV_per_atom": 4}, "notes_on_the_results": {"notes": ["By their coarse meshes of k-points, the list's energies can be several meV off.", "The magnetic order is undecided, since the lowest states are too close to rank with confidence. One of them has opposed spins and no net moment, and the values are for another.", "This is the lowest state found from ten collinear starts. The list's distances and energies, per Am, are from rougher runs with fewer k-points, on the structure relaxed from parallel spins. With the two compared states relaxed and with the full k-points, the best other state lies 0.8 meV per Am higher. The list leaves out further states, from +10.4 up.", "Spin–orbit coupling takes the ground state's density of states at the Fermi level from 0.47 to 0.81 per eV per atom. So large a change may come from a sharp peak, and is then unreliable."]}}